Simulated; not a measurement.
{"formula": "AcRhF7", "space_group": "P2_1", "property": "electric field gradients and quadrupole couplings", "method": {"name": "r²SCAN", "program": "dft", "known_error": "In our tests on 74 crystals, none a known magnet or with a U, 83 quadrupole couplings lay typically 10% from the measured ones, but small ones can be far off, and in four salts with nearly degenerate d orbitals Fe's Mössbauer splittings were mostly 1.6 to 3 times too large."}, "notes": ["The gradients are for atoms at rest. Vzz is the tensor's principal value of largest size. A site's number counts its element's sites in the structure's order.", "We haven't compared a gradient at Ac with measurement, so the known error doesn't cover it.", "The gradients are those of the magnetic state, whose order, uneven filling of the orbitals or slight distortion can give a site a gradient or an asymmetry that the structure's symmetry forbids. Where it makes a site's atoms differ, the largest is given.", "The values leave out spin–orbit coupling.", "The remaining notes are on the crystal's structure and ground state.", "The magnetic orders were compared without spin–orbit coupling, which is strong on Rh, and can change which is lowest.", "r²SCAN can choose the wrong magnetic order, or give one to a crystal that really has none."], "caution": "The crystal's structure or ground state is in some doubt; see the notes after the results.", "structure": {"cell": {"a": 6.766, "b": 5.133, "c": 8.435, "beta": 102.51}, "sites": [["Rh", "2a", 0.1985, 0, 0.2843], ["Ac", "2a", 0.3319, 1.008, 0.8187], ["F", "2a", -0.0215, 0.2135, 0.721], ["F", "2a", 0.0338, 0.7118, 0.732], ["F", "2a", 0.1584, -0.0114, 0.0484], ["F", "2a", 0.2378, 1.0094, 0.5196], ["F", "2a", 0.3736, 0.2879, 0.2852], ["F", "2a", 0.398, 0.5055, 0.9297], ["F", "2a", 0.428, 0.7836, 0.3064]], "relaxed_in": "r²SCAN", "starting_structure": "a guess, made by putting other elements into another crystal's structure, and relaxing or resizing it with learned potentials"}, "values": {"sites": {"Rh": {"Vzz_1e21_V_per_m2": -24.6, "asymmetry": 0.09}, "Ac": {"Vzz_1e21_V_per_m2": 30.0, "asymmetry": 0.15, "Vzz_axis": "at 88° to its shortest bond (to F)"}, "F1": {"Vzz_1e21_V_per_m2": 17.0, "asymmetry": 0.45}, "F2": {"Vzz_1e21_V_per_m2": 17.2, "asymmetry": 0.38}, "F3": {"Vzz_1e21_V_per_m2": 17.7, "asymmetry": 0.04}, "F4": {"Vzz_1e21_V_per_m2": 18.9, "asymmetry": 0.07}, "F5": {"Vzz_1e21_V_per_m2": 16.7, "asymmetry": 0.42}, "F6": {"Vzz_1e21_V_per_m2": -3.72, "asymmetry": 0.78}, "F7": {"Vzz_1e21_V_per_m2": 16.9, "asymmetry": 0.35}}}, "ground_state": {"method": "r²SCAN", "program": "dft", "energy_above_hull_meV_per_atom": 0, "magnetic_order": "antiferromagnetic"}, "notes_on_the_results": {"notes": ["The remaining notes are on the crystal's structure and ground state.", "The crystal's relaxation moved far from the starting structure.", "Without a U, the gap in r²SCAN of a compound with moments on an open d shell can be several times too narrow."]}, "run_times": {"this_property": ["r²SCAN single point with electric field gradients (36 atoms, 72 k-points, spin-polarised): 2.7 min on 16 vCPUs (AMD EPYC)."]}}